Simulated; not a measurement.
{"formula": "Y2PdPt4Si3", "space_group": "P-4m2", "property": "relaxed structure and formation energy", "method": {"name": "r²SCAN", "program": "our DFT code", "known_error": "On alloys and other crystals with few anions or none in our tests, it missed measured formation enthalpies by 0.05 eV per atom and volumes by 1.5% on average. Its competing phases and elements may have used any of our builds. Put on one zero, their energies agreed within 0.13 meV per atom in nine of ten, but about one magnetic run in fifty ended in another state."}, "notes": ["A learned potential took the relaxation's first steps, and DFT finished it. No distortion of lower symmetry was looked for, except any that an order of spins or orbitals brings, so the crystal may be unstable against one.", "The values with spin–orbit coupling rest on a further run, with no atom moved. All the others leave it out. In our tests on six compounds, our DFT code and VASP differed by 0.01 eV per atom on average in the coupling's effect on the formation energy.", "The hull is built from a list of measured and predicted phases of these elements, in the same method. Most of those were relaxed by a learned potential and then loosely by DFT, which in a few left the potential's cell as it was.", "In our tests the cohesive energies of 22 transition metals missed by 0.4 eV per atom on average, and a compound carries its elements' errors in proportion.", "The states at the Fermi level are averaged over about 0.1 eV.", "A label such as Pt1 counts that element's sites, in the structure's order.", "The formation energy is relative to hcp Y (ferromagnetic in r²SCAN, unlike the real metal; the moments lower that metal by about 40 meV per Y atom), fcc Pd (ferromagnetic in r²SCAN, unlike the real metal; the moments lower that metal by about 10 meV per Pd atom), fcc Pt and diamond Si.", "Our list of phases has no other structure of this formula, so none was compared."], "values": {"formation_energy_eV_per_atom": -1.05, "energy_above_hull_meV_per_atom": 90, "cohesive_energy_eV_per_atom": 5.96, "band_gap_eV": 0.0, "states_at_fermi_level_per_eV_per_atom": 0.5, "unenhanced_sommerfeld_coefficient_mJ_per_K2_per_mol_of_atoms": 1.18, "density_g_per_cm3": 10.84, "volume_Å3_per_atom": 17.6, "magnetic_order": "none", "formation_energy_with_spin_orbit_eV_per_atom": -1.033, "band_gap_with_spin_orbit_eV": 0.0, "states_at_fermi_level_with_spin_orbit_per_eV_per_atom": 0.54, "dimensions_of_bonding": 3, "is_polar": false, "nearest_neighbours_Å": {"Pt–Si": 2.29, "Pd–Pt": 2.59, "Y–Pt": 3.07}, "neighbours": {"Y": "8 Pt (4 at 3.07 and 4 at 3.36 Å), 6 Si (4 at 3.20 and 2 at 3.26 Å) and 2 Pd at 3.26 Å", "Pd": "4 Pt at 2.59 Å, 4 Si at 2.91 Å and 4 Y at 3.26 Å [distorted cuboctahedron]", "Pt1 and Pt2": "4 Si at 2.45 Å, 4 Pt at 2.91 Å and 4 Y at 3.36 Å", "Pt3": "3 Si (1 at 2.29 and 2 at 2.59 Å), 2 Pd at 2.59 Å and 4 Y at 3.07 Å", "Si1": "4 Pt at 2.59 Å, 4 Pd at 2.91 Å and 4 Y at 3.26 Å [distorted cuboctahedron]", "Si2": "5 Pt (1 at 2.29 and 4 at 2.45 Å) and 4 Y at 3.20 Å"}, "shortest_distances_of_other_pairs_Å": {"Si–Si": 3.95}, "lowest_mixture_of_other_formulas": [{"formula": "YPt2Si", "space_group": "Pnma", "share_of_atoms": 0.6, "formation_energy_eV_per_atom": -1.244, "structure_is_from": "the Materials Project"}, {"formula": "YPt2Si2", "space_group": "P4/nmm", "share_of_atoms": 0.25, "formation_energy_eV_per_atom": -1.167, "structure_is_from": "the Materials Project"}, {"formula": "Pd2Si", "space_group": "P-62m", "share_of_atoms": 0.15, "formation_energy_eV_per_atom": -0.683, "structure_is_from": "the Materials Project"}], "energy_above_that_mixture_meV_per_atom": 90}, "structure": {"cell": {"a": 4.118, "c": 10.374}, "sites": [["Y", "2g", 0, 0.5, 0.2439], ["Pd", "1a", 0, 0, 0], ["Pt", "1c", 0.5, 0.5, 0.5], ["Pt", "1d", 0, 0, 0.5], ["Pt", "2g", 0, 0.5, 0.8487], ["Si", "1b", 0.5, 0.5, 0], ["Si", "2g", 0, 0.5, 0.6283]], "relaxed_in": "r²SCAN", "before_relaxation": {"source": "a calculated one from the Alexandria database", "space_group": "P-4m2", "cell": {"a": 4.106, "c": 10.608}, "sites": [["Y", "2g", 0, 0.5, 0.2451], ["Pd", "1a", 0, 0, 0], ["Pt", "1c", 0.5, 0.5, 0.5], ["Pt", "1d", 0, 0, 0.5], ["Pt", "2g", 0, 0.5, 0.846], ["Si", "1b", 0.5, 0.5, 0], ["Si", "2g", 0, 0.5, 0.6286]]}}, "notes_on_the_results": {"notes": ["No lower state came from starting with parallel or opposed spins. The first, coarse run had moments, which died in the relaxation."]}, "run_times": {"relaxation_and_ground_state": ["The learned potential PET-MAD, first guess at the structure, which DFT may not use (10 atoms): 10 s on 4 vCPUs (Intel Xeon).", "Our DFT code, r²SCAN single point, 10 runs: from 15 s (10 atoms, 196 k-points, light settings) to 83 s (20 atoms, 98 k-points, spin-polarised, light settings) on 4 vCPUs (Intel Xeon), summing to 5.0 min.", "Our DFT code, r²SCAN single point, 2 runs (20 atoms, spin-polarised, light settings): 29 s (108 k-points) and 41 s (128 k-points) on 16 vCPUs (Intel Xeon).", "Our DFT code, r²SCAN relaxation, 2 runs (10 atoms, 256 k-points, spin-polarised, 7 steps): 22 to 33 s each on 16 vCPUs (Intel Xeon).", "Our DFT code, r²SCAN single point with band energies (10 atoms, 256 k-points, bands at 126 k-points): 16 s on 16 vCPUs (Intel Xeon).", "Our DFT code, r²SCAN single point with density of states (10 atoms, 147 k-points, 1,176-point k-mesh for the density of states): 30 s on 4 vCPUs (Intel Xeon).", "Our DFT code, r²SCAN+SOC single point with density of states (10 atoms, 147 k-points, 1,176-point k-mesh for the density of states): 46 s on 16 vCPUs (Intel Xeon).", "Together these used 72 vCPU-minutes."]}}